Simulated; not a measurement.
{"formula": "LaCuGe3", "space_group": "P2/m", "property": "Bader charges", "method": {"name": "r²SCAN, with Bader's analysis of the density", "program": "our DFT code", "known_error": "In our tests on over 100 crystals, our DFT code's and VASP's mean charges of an element differed by 0.01 e in the median, and by about 0.3 e at most, in perchlorates, where our DFT code's match a calculation with all the electrons."}, "notes": ["Sites are numbered by element in the order of the structure's list, and are given only where an element's atoms differ by 0.05 e or more.", "A Bader charge is not an oxidation state: in a salt it's usually smaller, and in an alloy it also counts how the atoms share the space.", "Our own script averages the atoms' charges, and gives any maximum of the density on a bond between two like atoms of a non-metal or metalloid to those atoms.", "Electrons between the atoms, as in an electride, count as an atom's unless the density has a maximum there."], "values": {"mean_charges_e": {"La": 1.48, "Cu": -0.22, "Ge": -0.42}, "charges_of_unlike_sites_e": {"Ge1": -0.24, "Ge2": -0.18, "Ge3": -0.83}, "mean_basin_volumes_Å3": {"La": 22.0, "Cu": 14.6, "Ge": 21.4}}, "structure": {"cell": {"a": 4.306, "b": 4.286, "c": 11.119, "beta": 100.92}, "sites": [["La", "2m", 0.1628, 0, 0.3344], ["Cu", "2n", 0.3501, 0.5, 0.7821], ["Ge", "2m", 0.4896, 0, 0.1099], ["Ge", "2n", 0.0865, 0.5, 0.1113], ["Ge", "2n", 0.2818, 0.5, 0.5617]], "relaxed_in": "r²SCAN", "starting_structure": "a calculated one from the Alexandria database"}, "ground_state": {"method": "r²SCAN", "program": "our DFT code", "energy_above_hull_meV_per_atom": 47, "magnetic_order": "none"}, "run_times": {"this_property": ["Our DFT code, r²SCAN single point with Bader charges (10 atoms, 480 k-points): 18 s on 16 vCPUs (AMD EPYC)."]}}